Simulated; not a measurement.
{"formula": "Zr2Nb4Au3C3", "space_group": "C2/c", "property": "electric field gradients and quadrupole couplings", "method": {"name": "r²SCAN", "program": "dft", "known_error": "These runs use's own PAW data, which differ from the ground state's."}, "notes": ["The gradients are for atoms at rest. Vzz is the tensor's principal value of largest size. A coupling is the size of eQVzz/h, for the isotope's tabulated quadrupole moment Q (Stone, IAEA, INDC(NDS)-0833, 2021). A site's number counts its element's sites in the structure's order.", "Spin–orbit coupling is left out, which can move the gradients at and beside Au. In our tests it moved some heavy elements' by next to nothing, and Bi's in Bi₂Se₃ by over half."], "caution": "Some of these results are doubtful; see the notes after them.", "values": {"sites": {"Zr": {"Vzz_1e21_V_per_m2": 4.74, "asymmetry": 0.31, "isotope": "91Zr", "quadrupole_coupling_size_MHz": 20.2, "highest_NQR_line_MHz": 5.95}, "Nb1": {"Vzz_1e21_V_per_m2": 1.79, "asymmetry": 0.55, "isotope": "93Nb", "quadrupole_coupling_size_MHz": 13.8, "highest_NQR_line_MHz": 2.25}, "Nb2": {"Vzz_1e21_V_per_m2": 1.56, "asymmetry": 0.65, "isotope": "93Nb", "quadrupole_coupling_size_MHz": 12.1, "highest_NQR_line_MHz": 1.94}, "Au1": {"Vzz_1e21_V_per_m2": -26.2, "asymmetry": 0.3, "Vzz_axis": "at 35° to its shortest bond (to Nb)", "isotope": "197Au", "quadrupole_coupling_size_MHz": 346, "highest_NQR_line_MHz": 176}, "Au2": {"Vzz_1e21_V_per_m2": -26.5, "asymmetry": 0.39, "Vzz_axis": "at 36° to its shortest bond (to Nb)", "isotope": "197Au", "quadrupole_coupling_size_MHz": 350, "highest_NQR_line_MHz": 179}, "C1": {"Vzz_1e21_V_per_m2": 1.06, "asymmetry": 0.19}, "C2": {"Vzz_1e21_V_per_m2": -0.63, "asymmetry": 0.11}}}, "structure": {"cell": {"a": 9.696, "b": 5.59, "c": 14.167, "beta": 103.36}, "sites": [["Zr", "8f", 0.0449, 0.0805, 0.8951], ["Nb", "8f", 0.1101, 0.41, 0.0808], ["Nb", "8f", 0.2261, 0.4199, 0.4192], ["Au", "4e", 0, 0.5148, 0.25], ["Au", "8f", 0.2008, 0.1168, 0.2516], ["C", "4c", 0.25, 0.25, 0], ["C", "8f", 0.0833, 0.2491, 0.4999]], "relaxed_in": "r²SCAN", "starting_structure": "a calculated one from the Open Quantum Materials Database"}, "ground_state": {"method": "r²SCAN", "program": "dft", "energy_above_hull_meV_per_atom": 62, "magnetic_order": "none"}, "notes_on_the_results": {"notes": ["By Löwdin's projections in the DFT code, Au1's d orbitals hold 9.57 electrons, and dxy + dx²−y² − (dxz + dyz)/2 − dz² is +0.08, with z along the axis of Vzz; Au2's d orbitals hold 9.56 electrons, and dxy + dx²−y² − (dxz + dyz)/2 − dz² is +0.08, with z along the axis of Vzz. These counts move charge from anions to cations, so they compare only between sites with like neighbours, and to about 0.03 electron. A positive imbalance makes Vzz more positive, but uneven p orbitals, which aren't counted, often outweigh it.", "The gradient at Au1 and Au2 is less sure than the known error says. Those of linear gold(I) were 11 to 38% too small, and those of square-planar gold(III) up to 1.9 mm/s off, most of all where the measured one is near zero.", "At Zr, Nb1, Nb2, C1 and C2, a coarser mesh of k-points may change the gradient by up to a quarter, or by 0.04 × 10²¹ V/m² where it is small."]}, "run_times": {"this_property": ["r²SCAN single point with electric field gradients (24 atoms, 576 k-points): 61 s on 16 vCPUs (Intel Xeon).", "r²SCAN single point with electric field gradients on a coarser k-mesh as a check (24 atoms, 243 k-points): 48 s on 4 vCPUs (Intel Xeon).", "r²SCAN single point (24 atoms, 243 k-points): 28 s on 16 vCPUs (AMD EPYC).", "Together these used 27 vCPU-minutes."]}}